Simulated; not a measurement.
{"formula": "RaPdO2", "space_group": "Cmcm", "property": "band gap", "method": {"name": "HSE06, without phonons or spin–orbit coupling, but for the values that name the coupling", "program": "dft", "known_error": "We have no test on such crystals, and in our tests on nine compounds of Pd, Pt or Ir without moments, none an oxide, fluoride or chloride, HSE06 missed the measured gap by 0.3 eV on average, either way."}, "notes": ["HSE06's band edges were sought on its k-mesh, at points where the ground state's bands lie at or near their edges, and where its own levels pointed to a narrower gap. So a place that symmetry doesn't fix is usually taken from those bands, and is only rough.", "The change that spin–orbit coupling makes to the gap is from HSE06 made self-consistent with it.", "Coordinates of k are in the reciprocal axes of the conventional cell.", "The remaining notes are on the crystal's structure and ground state.", "Nearly all the compounds of Ra from which the hull is built are copies of like elements' compounds, so a missing competing phase is likelier than usual."], "values": {"band_gap_eV": 2.36, "gap_type": "indirect", "valence_top_at": "Γ", "conduction_bottom_at": "near k = (0.5, 0.5, 0.33)", "least_direct_gap_eV": 2.5, "least_direct_gap_at": "Γ", "band_gap_with_spin_orbit_eV": 2.36, "least_direct_gap_with_spin_orbit_eV": 2.5}, "structure": {"cell": {"a": 5.95, "b": 9.453, "c": 5.306}, "sites": [["Ra", "4c", 0, 0.3458, 0.25], ["Pd", "4a", 0, 0, 0], ["O", "8g", 0.2267, 0.083, 0.25]], "relaxed_in": "r²SCAN", "starting_structure": "a guess, made by putting other elements into another crystal's structure, with its cell estimated from like compounds, by learned potentials and a fit to DFT's volumes"}, "ground_state": {"method": "r²SCAN", "program": "dft", "energy_above_hull_meV_per_atom": 0, "band_gap_eV": 1.01, "band_gap_with_spin_orbit_eV": 1.01, "magnetic_order": "none"}, "run_times": {"this_property": ["HSE06 single point with band energies, 2 runs (8 atoms): 12 s (5×5×5 k-mesh, bands at 7 k-points) and 16 s (36 k-points, bands at 1 k-point) on 16 vCPUs.", "HSE06+SOC single point with band energies (8 atoms, 36 k-points, bands at 1 k-point): 4.6 min on 32 vCPUs (Intel Xeon).", "Together these used 2.6 vCPU-hours."]}}